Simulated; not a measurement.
{"formula": "YScAg2Sn2", "space_group": "P3m1", "property": "orbital make-up of the electronic states", "method": {"name": "r²SCAN, with Löwdin's projections of the states", "program": "our DFT code", "known_error": "In our tests on 61 crystals, our DFT code and VASP agreed within 0.05 eV on a centre and 1 point on a share nine times in ten, but another choice of orbitals often changes a share by 10 to 60% of itself, and typically moves a centre by 0.1 eV, or by 0.3 for an early metal's d and 0.7 for a metal's p."}, "notes": ["Our DFT code projects the states on free atoms' orbitals, made orthogonal by Löwdin's method, and our own script averages over energy, so counts and shares are approximate.", "A shell's centre is the mean energy of the middle 80% of its filled states, over all its element's atoms, and its marks are the means around their 10% and 90% points. Its count includes its share of the bonds, so a formally empty shell has one too.", "Energies are from the Fermi level, and states are counted down to −12 eV, or −17 for Y 4d, Sc 3d, Sn 5s and Sn 5p. A shell may have gaps between its marks, so its centre is a mean and needn't be a level. Weight in a distant band can pull a mark far out, and the centre too.", "Densities of states are of both spins, and are converged to about 5%, except beside narrow peaks and in dips. Those at the Fermi level are averaged over about 0.1 eV, so beside a steep edge they take in its tail.", "The rest of the states lies in shells that aren't named, such as most elements' outer s, or in no orbital, as between the atoms. Most metals' empty p shells aren't projected on, so their neighbours' counts and shares take in part of that weight.", "The d shells of Y and Sc are wide enough to take in part of the neighbours' states, so their weight in the filled states and at the Fermi level can be too high.", "These states are calculated without spin–orbit coupling, which would split Sn 5p."], "structure": {"cell": {"a": 4.644, "c": 7.275}, "sites": [["Y", "1a", 0, 0, 0], ["Sc", "1a", 0, 0, 0.4987], ["Ag", "1b", "1/3", "2/3", 0.3241], ["Ag", "1c", "2/3", "1/3", 0.8088], ["Sn", "1b", "1/3", "2/3", 0.7123], ["Sn", "1c", "2/3", "1/3", 0.2271]], "relaxed_in": "r²SCAN", "starting_structure": "a calculated one from the Open Quantum Materials Database"}, "values": {"filled_shells": {"Y 4d": {"electrons_per_atom": 2.2, "centre_eV": -2.55, "lower_mark_eV": -7.0, "upper_mark_eV": -0.7}, "Sc 3d": {"electrons_per_atom": 1.8, "centre_eV": -2.02, "lower_mark_eV": -5.9, "upper_mark_eV": -0.6}, "Ag 4d": {"electrons_per_atom": 9.7, "centre_eV": -5.67, "lower_mark_eV": -6.1, "upper_mark_eV": -4.8}, "Sn 5s": {"electrons_per_atom": 1.4, "centre_eV": -8.06, "lower_mark_eV": -9.1, "upper_mark_eV": -3.8}, "Sn 5p": {"electrons_per_atom": 3.4, "centre_eV": -2.74, "lower_mark_eV": -5.8, "upper_mark_eV": -1.1}}, "states_at_the_fermi_level_per_eV_per_atom": 0.15, "mean_states_per_eV_per_atom_in_ranges_from_the_fermi_level": {"−1.5 to 0 eV": 0.41, "−0.3 to 0 eV": 0.098, "0 to 0.3 eV": 0.29, "0 to 1.5 eV": 0.74}, "shares_at_the_fermi_level_percent": {"Sc 3d": 39, "Y 4d": 29, "Sn 5p": 16, "Ag 4d": 6, "Sn 5s": 1, "the rest": 9}, "states_at_the_fermi_level_per_eV_per_atom_of_its_element": {"Y 4d": 0.26, "Sc 3d": 0.35, "Ag 4d": 0.026, "Sn 5s": 0.003, "Sn 5p": 0.072}}, "ground_state": {"method": "r²SCAN", "program": "our DFT code", "energy_above_hull_meV_per_atom": 4, "magnetic_order": "none"}, "notes_on_the_results": {"notes": ["Within 1.5 eV of the Fermi level the density of states, per eV and atom and averaged over about 0.1 eV, is highest (1.61) at +1.40 eV. Within 1.5 eV of the Fermi level it is lowest (0.087) at −0.15 eV."]}, "run_times": {"this_property": ["Our DFT code, r²SCAN single point with density of states (6 atoms, 405 k-points, 2,304-point k-mesh for the density of states): 13 s on 16 vCPUs (AMD EPYC)."]}}